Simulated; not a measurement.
{"formula": "TaFeCoZn", "space_group": "F-43m", "property": "magnetic ground state among collinear orders", "method": {"name": "r²SCAN", "program": "dft", "known_error": "On metals of V to Ni other than oxides and halides in our tests, it told rightly whether a magnet has a net moment or is an antiferromagnet in 82 of 96, made strong magnets' net moments 14% too large on average, and gave moments to 13 of 22 that have no magnetic order. Its competing phases and elements may have used any of our builds. Put on one zero, their energies agreed within 0.13 meV per atom in nine of ten, but about one magnetic run in fifty ended in another state."}, "notes": ["The moments are spins alone, and a site's is that within a sphere whose radius is about 0.4 of its atom's shortest bond.", "The values with spin–orbit coupling rest on a further run, with no atom moved and the spins started along c. All the others leave it out.", "r²SCAN puts the magnetic metals Cr, Fe and Co too low in energy beside many of their compounds, so one that has been made can seem unstable, most of all where that element is among its competing phases.", "Plain r²SCAN's moments in the antiferromagnetic metals that we tested were about right where the measured ones are large, but 1 to 2 μB too high where those are about 2 μB or less. Plain r²SCAN also gives moments, small or large, to many metals that have no magnetic order."], "caution": "Some of these results are doubtful; see the notes after them.", "structure": {"cell": {"a": 5.935}, "sites": [["Ta", "4a", 0, 0, 0], ["Fe", "4c", 0.25, 0.25, 0.25], ["Co", "4d", 0.75, 0.75, 0.75], ["Zn", "4b", 0.5, 0.5, 0.5]], "relaxed_in": "r²SCAN", "starting_structure": "a calculated one from the Open Quantum Materials Database"}, "values": {"magnetic_order": "antiferromagnetic", "kind_of_order_is_decided_in_this_method": true, "net_moment_μB_per_formula_unit": 0.0, "site_moments_μB": {"Fe": [1.99, -1.99], "Co": [1.34, -1.34]}, "with_spin_orbit": {"sizes_of_spin_moments_μB": {"Fe": 1.96, "Co": 1.33}}, "without_it_on_the_same_k_points": {"sizes_of_spin_moments_μB": {"Fe": 1.98, "Co": 1.34}}, "list_of_orders": [{"order": "the ground state's order (spins opposed in 1/3 of the Co–Fe pairs at 2.94 Å)", "energy_meV_per_magnetic_atom": -45}, {"order": "Co opposed to Fe (spins opposed in all of the Co–Fe pairs at 2.94 Å) (0.7 μB on Fe and 0.7 μB on Co)", "energy_meV_per_magnetic_atom": 0}, {"order": "spins opposed in half of the Co–Fe pairs at 2.94 Å (0.9 μB on Fe and 0.4 μB on Co)", "energy_meV_per_magnetic_atom": 0.2}, {"order": "no moments", "energy_meV_per_magnetic_atom": 7.8}]}, "ground_state": {"method": "r²SCAN", "program": "dft", "energy_above_hull_meV_per_atom": 102}, "notes_on_the_results": {"notes": ["By their coarse meshes of k-points, the list's energies can be several meV off.", "Spins are opposed in 1/3 of the Co–Fe pairs at 2.97 Å and in 2/3 of the Co–Co pairs at 4.20 Å. The spins form alternating (100) layers, 3.0 Å apart.", "This is the lowest state found from 14 collinear starts. The list's distances and energies, per Fe or Co atom, are from rougher runs with fewer k-points, on the structure relaxed from parallel spins. With the two compared states relaxed and with the full k-points, this state lies 65 meV per Fe or Co atom below the state that parallel spins led to. Some spins of a parallel start turned over by themselves, so there is no relaxed parallel state to compare with.", "In its magnetic order, a distortion strains the crystal by up to 2.0%, which is averaged out in the structure that is given."]}}